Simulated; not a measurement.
{"formula": "Sb2S3", "space_group": "Pnma", "property": "relaxed structure and ground state", "method": {"name": "r²SCAN", "program": "VASP 6.6.1", "in_general": "The crystal is relaxed with density functional theory in VASP, a plane-wave PAW code, using r²SCAN, a meta-GGA functional, with spin. DFT starts from a learned potential's guess (PET-MAD or PET-OMat) where that lies near the starting structure, and from the starting structure too where the guess goes far. A few collinear magnetic orders are tried wherever a moment survives, and the relaxation keeps the starting symmetry unless such an order lowers it. All this is at 0 K, for perfectly ordered crystals, without zero-point energy, spin–orbit coupling, a Hubbard U or long-range dispersion forces. VASP gives the energies, forces and stresses, and our own optimiser moves the atoms and the cell, with the stress corrected for the finite cutoff."}, "values": {"volume_Å3_per_atom": 25.98, "density_g_per_cm3": 4.34, "formation_energy_eV_per_atom": -0.306, "cohesive_energy_eV_per_atom": 3.08, "band_gap_eV": 1.56, "least_direct_gap_eV": 1.63, "magnetic_order": "none"}, "structure": {"cell": {"a": 11.849, "b": 3.847, "c": 11.402}, "sites": [["Sb", "4c", 0.0345, 0.25, 0.1735], ["Sb", "4c", 0.3577, 0.25, 0.9662], ["S", "4c", 0.0478, 0.25, 0.6202], ["S", "4c", 0.1994, 0.25, 0.3121], ["S", "4c", 0.3756, 0.25, 0.562]], "relaxed_in": "r²SCAN", "starting_structure": "a measured one from the Crystallography Open Database", "before_relaxation": {"space_group": "Pnma", "cell": {"a": 11.314, "b": 3.837, "c": 11.234}, "sites": [["Sb", "4c", 0.0294, 0.25, 0.174], ["Sb", "4c", 0.3506, 0.25, 0.964], ["S", "4c", 0.0498, 0.25, 0.623], ["S", "4c", 0.2078, 0.25, 0.3081], ["S", "4c", 0.3751, 0.25, 0.5612]]}}, "measured": ["Measured at 293 K: a = 11.314 Å, b = 3.837 Å and c = 11.234 Å (Kyono et al., Physics and Chemistry of Minerals, 2002; COD 9007051). The relaxed volume is 6.6% larger. In the measured cell, the relaxed fractional coordinates put every atom within 0.11 Å of its measured place."], "notes_on_the_results": {"notes": ["Relaxed Sb₂S₃: space group Pnma, 20 atoms in the primitive cell, 25.98 Å³ per atom, 4.34 g/cm³", "Neighbours: Sb1 has 6 S (3 at 2.51 to 2.54 and 3 at 3.19 to 3.28 Å) [SbS₃ trigonal pyramid]. Sb2 has 5 S (1 at 2.46, 2 at 2.69 and 2 at 2.83 Å). S1 has 5 Sb (1 at 2.46, 2 at 2.83 and 2 at 3.19 Å). S2 has 3 Sb (1 at 2.51 and 2 at 2.69 Å). S3 has 3 Sb (2 at 2.54 and 1 at 3.28 Å, the nearest two 98° apart). The shortest Sb–Sb distance is 3.85 Å.", "The strongest bonds, judged by their lengths, form chains, and the shortest contact between those is Sb–S at 3.28 Å.", "Formation energy: −0.306 eV per atom, from rhombohedral Sb (space group R-3m) and orthorhombic S₈ (space group Fddd).", "Cohesive energy: 3.08 eV per atom, from free atoms. The elements' own are Sb 2.53, S 2.93.", "Magnetism: no moments survive from a start with parallel spins.", "Band gap (r²SCAN): 1.56 eV, indirect, from Γ to the zone-boundary point k = (0, 0, 0.5). At their nearest, the two edges' k-points lie 0.28 Å⁻¹ apart. The least direct gap is 1.63 eV, at a point near k = (0, 0, 0.44). Here k is in the reciprocal axes of the conventional cell."]}, "run_times": {"this_calculation": ["VASP, r²SCAN single point (20 atoms, 12 k-points, spin-polarised, light settings): 11 min on 4 vCPUs (AMD EPYC).", "The learned potential PET-OMat, finite-difference Hessian to precondition DFT's relaxation, 2 runs (20 atoms): 8 to 12 s each on 4 vCPUs (AMD EPYC).", "VASP, r²SCAN relaxation, 2 runs (20 atoms): 9.9 min (12 k-points, 4 steps) and 11 min (40 k-points, 3 steps) on 16 vCPUs (AMD EPYC).", "VASP, r²SCAN single point with band energies (20 atoms, 20 k-points, bands at 83 k-points): 13 min on 16 vCPUs (Intel Xeon).", "Together these used 9.8 vCPU-hours."]}}